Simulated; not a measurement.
{"formula": "KPrS2", "space_group": "R-3m", "property": "Bader charges", "method": {"name": "r²SCAN+rVV10, with Bader's analysis of the density", "program": "our DFT code", "known_error": "In our tests on ten compounds of lanthanides with 4f in the core, our DFT code's charge on the lanthanide was 0.03 to 0.08 e higher than VASP's, and no other element's differed by more."}, "notes": ["A Bader charge is not an oxidation state: in a salt it's usually smaller, and in an alloy it also counts how the atoms share the space.", "Our own script averages the atoms' charges, and gives any maximum of the density on a bond between two like atoms of a non-metal or metalloid to those atoms.", "The remaining notes are on the crystal's structure and ground state.", "Pr is calculated as trivalent, with its 4f electrons held in the core, so their moment and levels are left out. Its PAW file is pslibrary's, regenerated with an added f projector that was set by agreement with VASP.", "The gap in r²SCAN+rVV10 is usually too narrow, but the 4f levels that are left out, above all Pr's and Tb's, can really lie inside a wide gap, and make the real one narrower still."], "caution": "The crystal's structure or ground state is in some doubt; see the notes after the results.", "structure": {"cell": {"a": 4.206, "c": 21.872}, "sites": [["K", "3a", 0, 0, 0], ["Pr", "3b", 0, 0, 0.5], ["S", "6c", 0, 0, 0.2375]], "relaxed_in": "r²SCAN+rVV10", "starting_structure": "a measured one from the Crystallography Open Database"}, "values": {"mean_charges_e": {"K": 0.81, "Pr": 1.97, "S": -1.39}, "mean_basin_volumes_Å3": {"K": 21.1, "Pr": 20.0, "S": 35.3}}, "ground_state": {"method": "r²SCAN+rVV10", "program": "our DFT code", "energy_above_hull_meV_per_atom": 0, "magnetic_order_without_4f_moments": "none"}, "notes_on_the_results": {"notes": ["The remaining notes are on the crystal's structure and ground state.", "Learned potentials relaxed some other structures of this formula and put them higher, and DFT didn't calculate them, so one may still be lower."]}, "run_times": {"this_property": ["Our DFT code, r²SCAN+rVV10 single point with Bader charges (4 atoms, 392 k-points): 8 s on 4 vCPUs (AMD EPYC)."]}}